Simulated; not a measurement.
{"formula": "Bi", "space_group": "R-3m", "property": "relaxed structure and ground state", "method": {"name": "r²SCAN0", "program": "dft", "in_general": "The crystal is relaxed with density functional theory in a plane-wave PAW code, using r²SCAN0, a hybrid of r²SCAN with a quarter of exact exchange, with spin. DFT starts from a learned potential's guess (PET-MAD or PET-OMat) where that lies near the starting structure, and from the starting structure too where the guess goes far. A few collinear magnetic orders are tried wherever a moment survives, and the relaxation keeps the starting symmetry unless such an order lowers it. All this is at 0 K, for perfectly ordered crystals, without zero-point energy, spin–orbit coupling, a Hubbard U or long-range dispersion forces. Here r²SCAN relaxes each crystal first and searches its magnetic orders. r²SCAN0 then relaxes it again on a coarser k-mesh, and its energy is corrected to the usual mesh by the change that r²SCAN shows between the two. In HSE06, where we tested it, that leaves an error of about 2 meV per atom in an insulator, and up to 20 in a metal. Where both functionals give a crystal no moments and a gap of over 0.15 eV, and r²SCAN shows that the coarser mesh displaces its structure, that is corrected in the same way."}, "notes": ["r²SCAN0 began from r²SCAN's result, and ran on a coarser k-mesh. Its energy is corrected to the usual mesh by the change that r²SCAN shows between the two, which in a metal leaves it uncertain by 5 to 20 meV per atom."], "values": {"volume_Å3_per_atom": 36.74, "density_g_per_cm3": 9.45, "formation_energy_eV_per_atom": 0.0, "magnetic_order": "none"}, "structure": {"cell": {"a": 4.463, "c": 12.779}, "sites": [["Bi", "6c", 0, 0, 0.2292]], "relaxed_in": "r²SCAN0", "starting_structure": "a measured one from the Crystallography Open Database", "before_relaxation": {"space_group": "R-3m", "cell": {"a": 4.546, "c": 11.862}, "sites": [["Bi", "6c", 0, 0, 0.2339]]}}, "measured": ["Measured at 298 K: a = 4.546 Å and c = 11.862 Å (Schiferl and Barrett, Journal of Applied Crystallography, 1969; COD 9009658). The relaxed volume is 3.8% larger. In the measured cell, the relaxed fractional coordinates put every atom within 0.06 Å of its measured place."], "notes_on_the_results": {"notes": ["Relaxed Bi: space group R-3m, 2 atoms in the primitive cell, 36.74 Å³ per atom, 9.45 g/cm³", "Neighbours: Bi has 3 Bi at 3.03 Å [trigonal pyramid].", "The strongest bonds, judged by their lengths, form layers, and the shortest contact between those is Bi–Bi at 3.71 Å.", "Formation energy: 0.000 eV per atom, from rhombohedral Bi (space group R-3m).", "Magnetism: no moments.", "r²SCAN had relaxed the crystal to 36.80 Å³ per atom.", "Band gap (r²SCAN0): not settled. The run ends with no gap, but an unscreened hybrid keeps a slight overlap of bands that its start had, so a gap of a few tenths of an eV isn't ruled out."]}, "run_times": {"this_calculation": ["r²SCAN single point, 3 runs (2 atoms): from 4 s (9×9×9 k-mesh) to 9 s (15×15×15 k-mesh) on 4 vCPUs, summing to 18 s.", "r²SCAN relaxation (2 atoms, 11×11×11 k-mesh, 7 steps): 25 s on 4 vCPUs (AMD EPYC).", "r²SCAN relaxation (2 atoms, 15×15×15 k-mesh, 6 steps): 22 s on 16 vCPUs (Intel Xeon).", "r²SCAN0 relaxation (2 atoms, 9×9×9 k-mesh, 9 steps): 5.4 min on 16 vCPUs (Intel Xeon).", "Together these used 95 vCPU-minutes."]}}